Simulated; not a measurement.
{"series": "Single impacts of O at 25 eV on a rearranged form of amorphous Si₃N₄ with F and NH, along the normal", "what_changes": "the aim", "about": "These values are gathered from the members' own records, and the series may have further members that aren't given here. A pair of members is compared in the methods that have both. The methods disagree on it if two put it in opposite orders, each by more than any stated margin, and it's otherwise too close to tell if one is within that margin. Signs are counted likewise. A percentage is null where the mean size is within the margin. Agreement between methods doesn't show that they're right.", "quantities": [{"quantity": "the share of its energy that the projectile takes away, in %", "methods_and_checks": ["Each value is from one trajectory of a neutral atom into a slab at rest, by Born–Oppenheimer dynamics in VASP in the functional that is named. It hasn't been checked against measurements. The periodic cells are small, which can change what leaves and the damage. Such cells were tested against much larger ones with Ar, on a learned potential. Where either cell lost an atom off its top, both lost as many in about 70%. The counts of broken bonds differed by 28% of their mean. Bonds are judged by distance."], "members": [{"member": "a point 0.1 Å from the highest Si atom", "note": "In r²SCAN: The O stays, and once relaxed lies 0.1 Å beneath the host's top, bonded to 2 Si (1.63 to 1.67 Å). Nothing leaves within 224 fs. Once relaxed, atoms of the slab that have moved by over 1 Å: 1 Si, 1 N, 3 F and 1 H (the deepest began 1.7 Å beneath the host's top), of which 1 took a like atom's place. The furthest move is 2.86 Å. Bonds between its remaining atoms that are broken: 2 Si–N, 2 Si–F and 1 N–H. New ones: 1 Si–N, 1 Si–F, 1 N–N and 1 F–H (1.11 to 2.05 Å). Still in the cell, but no longer within a bond's length of the slab: HF. Its own record lists a doubt.", "r²SCAN": 0.0}, {"member": "point 1 of an evenly scattered sequence", "note": "In r²SCAN: The O is reflected, and keeps 1.16 eV (4.6% of its energy). Nothing else leaves within 316 fs. No bond is left broken or new. Its own record lists a doubt.", "r²SCAN": 4.6, "PBEsol": 8.0, "RPBE": 0.0}]}, {"quantity": "the projectile's greatest depth beneath the host's highest atom, in Å", "methods_and_checks": ["Each value is from one trajectory of a neutral atom into a slab at rest, by Born–Oppenheimer dynamics in VASP in the functional that is named. It hasn't been checked against measurements."], "members": [{"member": "a point 0.1 Å from the highest Si atom", "note": "Its own record lists a doubt.", "r²SCAN": 0.63}, {"member": "point 1 of an evenly scattered sequence", "note": "Its own record lists a doubt.", "r²SCAN": 0.5, "PBEsol": 0.52, "RPBE": 0.77}]}, {"quantity": "the greatest kinetic energy of any of the slab's atoms, in eV", "methods_and_checks": ["Each value is from one trajectory of a neutral atom into a slab at rest, by Born–Oppenheimer dynamics in VASP in the functional that is named. It hasn't been checked against measurements."], "members": [{"member": "a point 0.1 Å from the highest Si atom", "note": "Its own record lists a doubt.", "r²SCAN": 9.91}, {"member": "point 1 of an evenly scattered sequence", "note": "Its own record lists a doubt.", "r²SCAN": 12.21, "PBEsol": 12.95, "RPBE": 11.94}]}, {"quantity": "the potential energy at the step with the greatest force on the projectile, in eV", "methods_and_checks": ["Single points in VASP on structures from one r²SCAN trajectory for each member, counted from the slab at rest and the projectile far away. All the methods share those structures, and what an impact leaves is partly chance, so their agreement doesn't make a jump between members a trend. No such energy has been checked against a measurement."], "members": [{"member": "a point 0.1 Å from the highest Si atom", "note": "Its own record lists a doubt.", "r²SCAN": 8.04, "r²SCAN+rVV10": 7.97, "PBEsol": 7.08, "RPBE": 8.17}, {"member": "point 1 of an evenly scattered sequence", "note": "Its own record lists a doubt.", "r²SCAN": 13.42, "r²SCAN+rVV10": 13.33, "PBEsol": 12.56, "RPBE": 14.01}], "agreement": {"margin": 0.2, "all methods": {"on_each_member's_sign": {"agree": 2, "disagree": 0}, "on_each_pair's_order": {"agree": 1, "disagree": 0}}, "r²SCAN+rVV10 against r²SCAN": {"on_each_member's_sign": {"agree": 2, "disagree": 0}, "on_each_pair's_order": {"agree": 1, "disagree": 0}, "mean_difference": -0.08, "mean_absolute_difference_as_percent_of_the_mean_size": 0.7, "mean_absolute_difference_in_changes_between_members_as_percent_of_their_mean_size": 0.4}, "PBEsol against r²SCAN": {"on_each_member's_sign": {"agree": 2, "disagree": 0}, "on_each_pair's_order": {"agree": 1, "disagree": 0}, "mean_difference": -0.91, "mean_absolute_difference_as_percent_of_the_mean_size": 8.5, "mean_absolute_difference_in_changes_between_members_as_percent_of_their_mean_size": 1.9}, "RPBE against r²SCAN": {"on_each_member's_sign": {"agree": 2, "disagree": 0}, "on_each_pair's_order": {"agree": 1, "disagree": 0}, "mean_difference": 0.36, "mean_absolute_difference_as_percent_of_the_mean_size": 3.4, "mean_absolute_difference_in_changes_between_members_as_percent_of_their_mean_size": 8.6}}}]}